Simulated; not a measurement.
{"formula": "LiBF4", "space_group": "P3_121", "property": "Seebeck coefficient against doping and temperature", "of": {"carriers": "holes"}, "method": {"name": "Boltzmann equation at a constant relaxation time, on r²SCAN's bands with spin–orbit coupling", "program": "The DFT code and BoltzTraP2 26.3.1", "known_error": "In our only tests with gaps over 1 eV in r²SCAN, on three oxides and TiCoSb, whose gaps reach 2.2 eV, it fell short of all 14 measured coefficients, typically by a third. Our checks add no k-points between the lines that a note describes, so a value can occasionally be off by several times what they show, above all where many bands cross near an edge, as in a supercell."}, "notes": ["Each mass is that of one parabolic band with as many holes and the same conductivity or Seebeck coefficient.", "The values without an axis are for grains of all orientations side by side.", "While one sign of carrier conducts, the coefficient depends on how the relaxation time changes with energy, and not on its length. The second set of values has scattering in proportion to the density of states, which in doped crystals missed measurements by more, nearly always falling short, and sometimes had the wrong sign.", "Doping only moves the Fermi level in the static crystal's bands, which is crude at 10²¹ per cm³. Phonon drag and polarons are left out, and whether the crystal can be so doped or so heated isn't calculated.", "The remaining notes are on the crystal's structure and ground state.", "The gap of a halide in r²SCAN is typically 25 to 35% too narrow, by our tests."], "caution": "Some of these results are doubtful; see the notes after them.", "structure": {"cell": {"a": 4.815, "c": 10.917}, "sites": [["Li", "3a", 0.4557, 0, "1/3"], ["B", "3b", 0.45, 0, "5/6"], ["F", "6c", 0.0889, 0.6628, 0.2657], ["F", "6c", 0.1529, 0.7418, 0.7983]], "relaxed_in": "r²SCAN", "starting_structure": "a measured one from the Crystallography Open Database"}, "values": {"net_doping_per_cm3": [1e+18, 1e+19, 1e+20, 1e+21], "seebeck_coefficient_microvolt_per_K": {"300 K": [884, 686, 488, 290], "600 K": [948, 750, 551, 353], "900 K": [971, 773, 574, 376]}, "seebeck_coefficient_with_scattering_by_density_of_states_microvolt_per_K": {"300 K": [885, 687, 488, 291], "600 K": [952, 754, 556, 358], "900 K": [985, 786, 588, 389]}, "seebeck_coefficient_by_axis_microvolt_per_K": {"a": {"300 K": [894, 695, 497, 299], "600 K": [955, 756, 558, 360], "900 K": [981, 782, 584, 386]}, "c": {"300 K": [874, 675, 477, 280], "600 K": [940, 741, 543, 345], "900 K": [957, 759, 560, 362]}}, "conductivity_over_relaxation_time_1e18_per_ohm_m_s": {"300 K": [0.00044, 0.0044, 0.043, 0.42], "600 K": [0.00032, 0.0032, 0.032, 0.31], "900 K": [0.00026, 0.0026, 0.026, 0.26]}, "conductivity_over_relaxation_time_by_axis_1e18_per_ohm_m_s": {"a": {"300 K": [0.00034, 0.0034, 0.034, 0.34], "600 K": [0.00026, 0.0026, 0.026, 0.26], "900 K": [0.00023, 0.0023, 0.023, 0.23]}, "c": {"300 K": [0.00062, 0.0062, 0.062, 0.59], "600 K": [0.00042, 0.0042, 0.042, 0.42], "900 K": [0.00033, 0.0033, 0.033, 0.33]}}, "fermi_level_below_the_valence_band_top_eV": {"300 K": [-0.22, -0.16, -0.1, -0.04], "600 K": [-0.49, -0.37, -0.25, -0.13], "900 K": [-0.76, -0.58, -0.4, -0.22]}, "conductivity_mass_in_electron_masses": {"300 K": [65, 65, 65, 67], "600 K": [89, 89, 89, 90], "900 K": [110, 110, 110, 110]}, "seebeck_mass_in_electron_masses": {"300 K": [21, 21, 21, 20], "600 K": [17, 17, 17, 17], "900 K": [13, 13, 13, 13]}, "highest_power_factor_over_relaxation_time_1e10_W_per_m_K2_s": {"300 K": 3.5, "600 K": 3.9, "900 K": 3.7}, "doping_at_that_power_factor_per_cm3": {"300 K": 1e+21, "600 K": 1e+21, "900 K": 1e+21}, "seebeck_coefficient_at_that_power_factor_microvolt_per_K": {"300 K": 290, "600 K": 353, "900 K": 376}, "gap_of_these_bands_eV": 9.41}, "ground_state": {"method": "r²SCAN", "program": "dft", "energy_above_hull_meV_per_atom": 5, "magnetic_order": "none"}, "notes_on_the_results": {"notes": ["The holes are so heavy that they may hop rather than move in bands, which the calculation assumes.", "The bands have a gap of 9.41 eV, against a gap of 9.42 eV without spin–orbit coupling.", "Within 0.3 eV of their top, the valence bands have maxima at M (one valley), at M (3 valleys, 0.03 eV lower), at Γ (one valley, 0.04 eV lower), at H (2 valleys, 0.09 eV lower) and further off at other points. Valleys with a barrier of under 15 meV between them count as one. Where two bands cross, the interpolation can make the crossing look like a valley.", "The sums count the calculated bands' states within 1.2 eV of the band edges, with BoltzTraP2's limit on the Fermi function's argument (fd._FD_XMAX) set to 60. For the second set, our script finds the mean squared velocity at each energy in bins of 0.005 meV, on up to eight randomly shifted k-meshes.", "BoltzTraP2 interpolated the bands from 174 k-points that symmetry leaves distinct, and misses further points near the edges by about 1 meV. The crystal's lattice planes lie up to 10.9 Å apart, so each k-point near a band edge was put on a line of 12 across the zone, at right angles to those planes. As a check, the sums were repeated with lines of half as many, and with a Fourier series that is smoother from one line to the next, each time with other random shifts. That changes the given tables of Seebeck coefficients and conductivities by 4% or less, with a coefficient's size taken as at least 86 μV/K and at most 500.", "The highest power factor is sought among the dopings of 10¹⁷ to 10²¹ per cm³ that give the coefficient the carriers' own sign, and leave the Fermi level within 0.5 eV of the gap. At 300, 600 and 900 K it is still rising at one of those limits.", "The remaining notes are on the crystal's structure and ground state.", "The crystal lies 5 meV per atom above another structure of this formula, one from our own calculations in space group Cmcm."]}, "run_times": {"this_property": ["r²SCAN+SOC single point with band energies, 3 runs (18 atoms, 75 k-points): from 7 s (bands at 3 k-points) to 22 s (bands at 67 k-points) on 16 vCPUs (AMD EPYC), summing to 42 s.", "r²SCAN+SOC single point with band energies (18 atoms, 75 k-points, bands at 119 k-points): 2.4 min on 16 vCPUs (Intel Xeon).", "BoltzTraP2, band interpolation and Boltzmann transport, 3 runs (18 atoms, 38 bands): from 78 s (174 irreducible k-points) to 87 s (99 irreducible k-points) on 4 vCPUs (AMD EPYC), summing to 4.2 min.", "BoltzTraP2, band interpolation and search for valleys (18 atoms, 38 bands, 61 irreducible k-points): 4 s on 4 vCPUs (AMD EPYC).", "Together these used 66 vCPU-minutes."]}}